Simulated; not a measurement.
{"formula": "Ba4PS2", "space_group": "Cmcm", "property": "electric field gradients and quadrupole couplings", "method": {"name": "r²SCAN+rVV10", "program": "dft", "known_error": "In our tests on 74 crystals, none a known magnet or with a U, 83 quadrupole couplings lay typically 10% from the measured ones, but small ones can be far off, and in four salts with nearly degenerate d orbitals Fe's Mössbauer splittings were mostly 1.6 to 3 times too large."}, "notes": ["The gradients are for atoms at rest. Vzz is the tensor's principal value of largest size. A coupling is the size of eQVzz/h, for the isotope's tabulated quadrupole moment Q (Stone, IAEA, INDC(NDS)-0833, 2021). A site's number counts its element's sites in the structure's order.", "The gradients are those of the magnetic state, whose order, uneven filling of the orbitals or slight distortion can give a site a gradient or an asymmetry that the structure's symmetry forbids. Where it makes a site's atoms differ, the largest is given. An NQR line leaves out the hyperfine field of that order, which would split it.", "The remaining notes are on the crystal's structure and ground state.", "r²SCAN+rVV10 can give a metal moments that are too large, or that the real one lacks, and can choose the wrong order."], "caution": "Some of these results are doubtful; see the notes after them.", "structure": {"cell": {"a": 4.525, "b": 14.703, "c": 15.006}, "sites": [["Ba", "4a", 0, 0, 0], ["Ba", "4c", 0, 0.4568, 0.25], ["Ba", "8f", 0, 0.2754, 0.6275], ["P", "4c", 0, 0.1151, 0.25], ["S", "8f", 0, 0.3655, 0.0587]], "relaxed_in": "r²SCAN+rVV10", "starting_structure": "a calculated one from the Alexandria database"}, "values": {"sites": {"Ba1": {"Vzz_1e21_V_per_m2": 18.0, "asymmetry": 0.12, "isotope": "137Ba", "quadrupole_coupling_size_MHz": 103, "highest_NQR_line_MHz": 51.5}, "Ba2": {"Vzz_1e21_V_per_m2": 2.08, "asymmetry": 0.76, "isotope": "137Ba", "quadrupole_coupling_size_MHz": 11.9, "highest_NQR_line_MHz": 6.48}, "Ba3": {"Vzz_1e21_V_per_m2": 8.13, "asymmetry": 0.22, "isotope": "137Ba", "quadrupole_coupling_size_MHz": 46.4, "highest_NQR_line_MHz": 23.4}, "P": {"Vzz_1e21_V_per_m2": -3.68, "asymmetry": 0.83}, "S": {"Vzz_1e21_V_per_m2": -0.18, "asymmetry": 0.96, "Vzz_axis": "at 78° to its shortest bond (to Ba)", "isotope": "33S", "quadrupole_coupling_size_MHz": 0.31, "highest_NQR_line_MHz": 0.177}}}, "ground_state": {"method": "r²SCAN+rVV10", "program": "dft", "energy_above_hull_meV_per_atom": 77, "magnetic_order": "ferromagnetic", "kind_of_order_is_decided_in_this_method": false}, "notes_on_the_results": {"notes": ["By Löwdin's projections, S's p orbital along the axis of Vzz holds 1.61 electrons, and the two across it 1.60 each on average. These counts move charge from anions to cations, so they compare only between sites with like neighbours, and to about 0.03 electron. In our tests an imbalance of under 0.2 electron followed the gradient poorly.", "At Ba1, Ba2, Ba3 and P, a coarser mesh of k-points may change the gradient by up to a quarter, or by 0.04 × 10²¹ V/m² where it is small.", "Where the asymmetry is near 1, Vzz's sign and axis say little.", "The remaining notes are on the crystal's structure and ground state.", "The magnetic order is undecided, since a rougher run with opposed spins, which are slight within the atomic spheres, ended near or below parallel spins and wasn't followed up.", "The ground state's bands, in r²SCAN+rVV10, touch or overlap only slightly, and that functional can close a real gap."]}, "run_times": {"this_property": ["r²SCAN+rVV10 single point with electric field gradients, 2 runs (14 atoms, spin-polarised): 46 s (192 k-points) and 1.7 min (450 k-points) on 16 vCPUs (AMD EPYC).", "r²SCAN+rVV10 single point (14 atoms, 192 k-points, spin-polarised): 56 s on 16 vCPUs (AMD EPYC).", "Together these used 54 vCPU-minutes."]}}